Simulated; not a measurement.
{"title": "A matched pair for the selective deposition of Mo: Mo(CO)₆, with SiMe₂(NMe₂)₂ as the inhibitor, on Mo(110) and on Si₃N₄", "precursor": "Mo(CO)₆ [hexacarbonylmolybdenum]", "inhibitor": "SiMe₂(NMe₂)₂ [bis(dimethylamino)dimethylsilane]", "co-reactant": "H₂ [hydrogen]", "series": ["Selective deposition: each precursor, after SiMe₂(NMe₂)₂ [bis(dimethylamino)dimethylsilane], on two surfaces. The first is bare Mo(110), and the second is amorphous Si₃N₄ with 4.3 NH₂ and 4.3 NH per nm²", "Selective deposition: Mo(CO)₆ [hexacarbonylmolybdenum], after each inhibitor, on two surfaces. The first is bare Mo(110), and the second is amorphous Si₃N₄ with 4.3 NH₂ and 4.3 NH per nm²"], "method": "Plane-wave PAW DFT, on periodic slabs. Learned potentials quenched any glass and proposed the poses and paths, and r²SCAN+rVV10 refined the lowest, so it gives the structures, bond lengths and charges. The other functionals' energies are single points on those structures, with hybrids only where the slab has a gap. A lower pose or path may exist, and only a few sorts of first reaction were searched. On a layer those were up to three sorts at what is left of the surface, and one attack on the inhibitor.", "known_errors": "Such calculations failed our test of whether they predict a measured selectivity. A kinetic rule, which we fixed beforehand, turned their energies into a call of growth on one surface, on the other, or with no selectivity. It was right for 22 of 50 published cases (44%), where always saying “no selectivity” is right for 25. Of the 25 selective cases it got 6 and had 3 backwards, and it called 9 of the other 25 selective. Where all the functionals agreed it was right for 19 of 38. On 24 further cases it got 11, as does that same guess. This tests the slabs, the energies and that rule together, and says nothing of any one energy's accuracy. The simpler comparisons of rates that are given here weren't tested themselves, and neither they nor the methods' agreement should be read as a forecast of whether or where a film grows. Each surface is one small, ideal patch, which is taken to stay as it is. A rate is that of the most reactive site that was found, however scarce, so a face with few such sites can seem as reactive as one with many. Steps, grain boundaries, dirt, later reactions, the precursor's decomposition in the gas and the growth of nuclei are left out, so a ratio of first steps' rates isn't a film's selectivity. This method's transition states missed our check against measurements: r²SCAN+rVV10 put 18 of 19, mostly of small molecules on silicon and metals, lower against the gas than experiments do, and was off by 0.38 eV on average (76% of their mean size, or 3.7 decades in a rate at 250 °C), and rev-vdW-DF2 by 0.30 eV (59%). A second check judged r²SCAN+rVV10's mean errors by pass marks that we fixed beforehand. Its measurements are mostly of small molecules, and its desorptions mostly of weakly bound ones, near 200 K. The 55 free-energy barriers to desorption from metals were 22% off, mostly too high, which passes, but is no better than guessing one value for all (rev-vdW-DF2 was 30% off, mostly too low, and misses). Without Au and Ag r²SCAN+rVV10's error is 32%, which would miss. The 31 on bare oxides and graphite were 18% off, which passes (rev-vdW-DF2 was 29% off, and misses). The 20 prefactors of desorption were 1.5 decades off, mostly too high, which only just passes, but is no better than guessing one value for all. The 16 free-energy barriers to a first reaction on metals were 26% off, mostly too low, which misses (rev-vdW-DF2 was 26% off, mostly too low, and misses). The 14 free-energy barriers to a layer's decomposition on metals were 51% off, mostly too high, which misses, and is no better than guessing one value for all (rev-vdW-DF2 was 50% off, and misses). The worst was four times too high, in a perfect layer that left its fragments no free site, and 3 more layers gave no value. The 10 chances that a precursor reacts at a collision were 4.2 decades off, too high in 8, which misses, and is no better than guessing one value for all (rev-vdW-DF2 was 4.0 decades off, too high in 8, and misses). About half of those references are our estimates from the dose that saturates a face, whereas the calculation is for its best site. The 12 chances that H₂ or CH₄ reacts at a collision with a metal were 1.6 decades off, too high in 12, which passes (rev-vdW-DF2 was 1.0 decades off, too high in 10, and passes). The 43 full layers' densities were 27% off, which misses. On metals the outcome was right for 42 of 43 molecules that react on heating, and 18 of 27 that leave whole, which misses. Another 5 of its slowest cases hadn't ended. No rate was checked for a precursor of Mo, Ru or Hf, on a native oxide, or for any precursor on a layer. The Si₃N₄ slab isn't in its lowest form. The values here count from the slab as it was prepared, unless they say otherwise.", "definitions": "Energies are electronic ones, in eV, with no zero-point term. A binding energy, a top and a reaction energy count from the surface and the molecule apart, and are negative where they lie lower. A reaction's top is its highest saddle, or what stands in for one, and its products may lie higher still. Its barrier is that top above the whole molecule's bound state, as it's given. No barrier was searched between that state and the gas or a path's start, so the desorption barrier is taken as the binding's size. A reaction's values are those of the site where its path was followed, and its product may lie lower at another. A table of the fastest reaction's rates takes each method's own fastest at each temperature. But on a layer each reaction's way in from the gas was followed too, and gives the top where it's the harder step. A layer's loss counts from the intact layer, with any co-reactant apart. It's that of one of the better-held molecules, so a weaker one may go sooner, and the last ones later. A method that has no value for it is given r²SCAN+rVV10's in the fates. Those and the uptakes are a freshly dosed layer's, before any co-reactant. A star marks what is bound to the surface, and ·H a molecule or ligand that has taken up a hydrogen.", "rates": {"about": "Rates are by transition-state theory, from each named method's energies on r²SCAN+rVV10's structures, with a value for each temperature. The spread is the range of the methods' logarithms. rev-vdW-DF2 and optB88-vdW are close kin, so their agreement shows little. Gases are ideal, with their translation, rigid rotation, symmetry number and spin. Calculated vibrations are r²SCAN+rVV10's harmonic ones, of the whole molecule and of the surface's light atoms that it engages. A small imaginary one counts as real, and any under 50 cm⁻¹ is raised to that. Estimated vibrations come from a rule of ours, which turns a gas's rigid motions into soft vibrations and is fitted to calculated ones, so their prefactors are only typical ones. On 919 calculated states, most of them outside that fit, it misses the free energy's thermal part by 12% on average (about 13-fold in a rate at 280 °C), and by far more with bulky ligands, so it's shifted to match a like calculated state where there is one. For a bulky precursor that is bonded or reacting on an insulator's layer, that shift instead comes from fits of ours to how tightly its structure is held, made on about 4,000 calculated states. With each face left out in turn, they miss those states' thermal part by 5% on average (about threefold in a rate at 250 °C). They're less sure in the most crowded states, and at a top that is no saddle. On a conductor's layer the same fits are used, and are less sure, since they were made on insulators. They're corrected there by half of their mean miss on the clean face, for that precursor or else for others. Every site is taken to cover 0.2 nm², to match the calculated one, to ignore its neighbours and to trap each molecule that strikes it while it's empty. Desorption follows from that by detailed balance. “At once” marks a constant over kT/h, about 10¹³ s⁻¹, where this theory fails and no spread is given. A reaction's rate is how fast an unreacted site is converted for good, if that were its only reaction. A product can fall back until its by-product leaves, or until a further step uses it up, which is assumed to take a second. Only the time that a site spends unreacted is counted, so a rate can exceed that step's. A layer's group that leaves as a molecule counts as lost only once it's in the gas. An H atom that splits off an arriving molecule on a metal is assumed not to return. The rate includes the wait for a molecule, so it can't exceed the collisions, and methods that all reach that limit may still differ on the barrier. Tunnelling, other conformers and a weakly bound molecule's free gliding are left out, so the spread isn't the whole error. These are single steps on an ideal face, and not rates of growth.", "celsius": [150, 250, 350], "pressures_Pa": {"precursor": 10, "inhibitor": 100, "co-reactant": 100}}, "surfaces": {"Mo(110)": {"is": "bare Mo(110)", "work_function_eV": {"r²SCAN+rVV10": 4.74}}, "Si₃N₄": {"is": "amorphous Si₃N₄ with 4.3 NH₂ and 4.3 NH per nm²", "note": "This is one patch of 1.2 nm² of one glass, whose sites differ from each other and from other patches'. Its top has tetrahedra that share an edge, which may be unusually reactive.", "slab's_band_edges_from_the_vacuum_eV": {"r²SCAN+rVV10": {"highest_filled": -4.53, "lowest_empty": -0.76}, "HSE06-D3(BJ)": {"highest_filled": -5.15, "lowest_empty": -0.75}}}}, "precursor_on_the_clean_surfaces": {"Mo(110)": {"cell": "1.12 nm², 64 atoms before the gas, 3×3 k-points and 540 eV", "doubts": ["Some of these results are doubtful; see the notes after them."], "whole_molecule": {"held_by": "9 bonds between its C and the face's Mo, 4 bonds between its Mo and the face's Mo and 5 bonds between its O and the face's Mo", "shortest_distances_Å": {"its C to the face's Mo": 2.02, "its Mo to the face's Mo": 2.69, "its O to the face's Mo": 2.12}, "its_most_stretched_bond": "Mo–C, by 22%", "bader_charge_of_the_bound_molecule_e": -3.18, "binding_energy_eV": {"r²SCAN+rVV10": -5.35, "rev-vdW-DF2": -4.77, "optB88-vdW": -4.51, "spread": "0.84 eV (16%)"}, "vibrations": "calculated", "desorption": {"log10_prefactor_per_second_at_250_C": 20.0, "log10_rate_constant_per_second": {"r²SCAN+rVV10": [-44.3, -32.0, -23.7], "rev-vdW-DF2": [-37.4, -26.4, -19.0], "optB88-vdW": [-34.3, -23.9, -16.9], "spread": [10.0, 8.1, 6.8]}}}, "fastest_reaction_by_r²SCAN+rVV10_at_250_C": {"equation": "Mo(CO)₆ → Mo(CO)₅* + CO*", "doubts": ["Some of these results are doubtful; see the notes after them."], "sort": "scission of its Mo–CO bond", "lengths_at_its_top_Å": {"Mo–C, parting": 2.7}, "bader_charge_of_the_gas's_atoms_at_its_end_e": -3.06, "reaction_energy_eV": {"r²SCAN+rVV10": -5.92, "rev-vdW-DF2": -5.3, "optB88-vdW": -5.03, "spread": "0.89 eV (15%)"}, "vibrations": "calculated", "log10_prefactor_per_second_at_250_C": 12.5, "notes_on_the_results": {"doubts": ["One of its bonds parts where no saddle was located, so its saddle is that of another stage.", "Its reaction energy is that of a lower form of the product, to which no way was calculated."]}}, "notes_on_the_results": {"doubts": ["The bound molecule has a bond far longer than in the gas (Mo–C, by 22%), so it's only loosely called whole."]}}, "Si₃N₄": {"whole_molecule": {"held_by": "1 hydrogen bond between its O and the face's H", "shortest_distances_Å": {"its O to the face's H": 2.25}, "bader_charge_of_the_bound_molecule_e": -0.04, "binding_energy_eV": {"r²SCAN+rVV10": -0.55, "rev-vdW-DF2": -0.41, "optB88-vdW": -0.62, "HSE06-D3(BJ)": -0.67, "ωB97M-V": -0.6, "spread": "0.26 eV (47%)"}, "vibrations": "calculated", "desorption": {"log10_prefactor_per_second_at_250_C": 16.8, "log10_rate_constant_per_second": {"r²SCAN+rVV10": [11.6, 12.6, "at once"], "rev-vdW-DF2": ["at once", "at once", "at once"], "optB88-vdW": [10.7, 11.9, 12.7], "HSE06-D3(BJ)": [10.1, 11.4, 12.3], "ωB97M-V": [10.9, 12.1, 12.8]}}}, "fastest_reaction_by_r²SCAN+rVV10_at_250_C": {"equation": "Mo(CO)₆ → Mo(CO)₅* + CO", "sort": "loss of its CO to the gas", "lengths_at_its_top_Å": {"Mo–C, parting": 2.66, "Mo–N, forming": 2.89}, "reaction_energy_with_the_by_product_in_the_gas_eV": {"r²SCAN+rVV10": -0.04, "rev-vdW-DF2": 0.04, "optB88-vdW": -0.15, "HSE06-D3(BJ)": -0.2, "ωB97M-V": -0.19, "spread": "0.24 eV"}, "desorption_barrier_of_the_by_product_eV": {"r²SCAN+rVV10": 0.32, "rev-vdW-DF2": 0.29, "optB88-vdW": 0.37, "HSE06-D3(BJ)": 0.35, "ωB97M-V": 0.32, "spread": "0.08 eV (25%)"}, "vibrations": "calculated", "log10_prefactor_per_second_at_250_C": 12.6}, "other_reactions": [{"equation": "Mo(CO)₆ → MoC₆O₆(NH₂)*, with what it took from the face in brackets", "doubts": ["Some of these results are doubtful; see the notes after them."], "r²SCAN+rVV10": {"reaction_energy_eV": -0.6}, "notes_on_the_results": {"doubts": ["Its reaction energy is that of a lower form of the product, to which no way was calculated."]}}]}}, "inhibitor_on_the_clean_surfaces": {"Mo(110)": {"cell": "1.12 nm², 64 atoms before the gas, 3×3 k-points and 510 eV", "doubts": ["Some of these results are doubtful; see the notes after them."], "whole_molecule": {"held_by": "2 bonds between its N and the face's Mo, 2 bonds between its Si and the face's Mo and 2 bonds between its C and the face's Mo", "shortest_distances_Å": {"its N to the face's Mo": 2.25, "its Si to the face's Mo": 2.76, "its C to the face's Mo": 2.63}, "its_most_stretched_bond": "Si–N, by 16%", "bader_charge_of_the_bound_molecule_e": -0.75, "binding_energy_eV": {"r²SCAN+rVV10": -1.84, "rev-vdW-DF2": -1.55, "optB88-vdW": -1.46, "spread": "0.38 eV (21%)"}, "vibrations": "calculated", "desorption": {"log10_prefactor_per_second_at_250_C": 21.4, "log10_rate_constant_per_second": {"r²SCAN+rVV10": [-0.8, 3.5, 6.3], "rev-vdW-DF2": [2.6, 6.2, 8.7], "optB88-vdW": [3.7, 7.1, 9.4], "spread": [4.5, 3.6, 3.1]}}}, "fastest_reaction_by_r²SCAN+rVV10_at_250_C": {"equation": "SiMe₂(NMe₂)₂ → C₆H₁₇N₂Si* + H*, by C–H scission", "doubts": ["Some of these results are doubtful; see the notes after them."], "sort": "scission of one of its C–H bonds", "lengths_at_its_top_Å": {"C–H, parting": 1.44}, "bader_charge_of_the_gas's_atoms_at_its_end_e": -1.15, "reaction_energy_eV": {"r²SCAN+rVV10": -2.79, "rev-vdW-DF2": -2.43, "optB88-vdW": -2.37, "spread": "0.42 eV (15%)"}, "vibrations": "calculated and estimated", "log10_prefactor_per_second_at_250_C": 13.2, "notes_on_the_results": {"doubts": ["Its reaction energy is that of a lower form of the product, to which no way was calculated."]}}, "other_reactions": [{"equation": "SiMe₂(NMe₂)₂ → SiMe₂(NMe₂)* + NMe₂*", "doubts": ["Some of these results are doubtful; see the notes after them."], "r²SCAN+rVV10": {"reaction_energy_eV": -2.49}, "notes_on_the_results": {"doubts": ["On its path the molecule comes near its periodic image, so the values include that contact."]}}], "notes_on_the_results": {"doubts": ["The bound molecule comes within 3.0 Å of its periodic image, so its energy includes that contact."]}}, "Si₃N₄": {"whole_molecule": {"held_by": "1 hydrogen bond between its N and the face's H", "shortest_distances_Å": {"its N to the face's H": 2.31}, "bader_charge_of_the_bound_molecule_e": 0.0, "binding_energy_eV": {"r²SCAN+rVV10": -0.75, "rev-vdW-DF2": -0.66, "optB88-vdW": -0.92, "HSE06-D3(BJ)": -0.81, "ωB97M-V": -0.87, "spread": "0.26 eV (35%)"}, "vibrations": "calculated", "desorption": {"log10_prefactor_per_second_at_250_C": 18.2, "log10_rate_constant_per_second": {"r²SCAN+rVV10": [10.6, 12.0, 13.0], "rev-vdW-DF2": [11.7, 12.9, "at once"], "optB88-vdW": [8.6, 10.4, 11.7], "HSE06-D3(BJ)": [9.9, 11.5, 12.5], "ωB97M-V": [9.2, 11.0, 12.1], "spread": [3.1, 2.5, null]}}}, "fastest_reaction_by_r²SCAN+rVV10_at_250_C": {"equation": "N–H* + SiMe₂(NMe₂)₂ → N–SiMe₂(NMe₂)* + HNMe₂", "sort": "exchange of its NMe₂ with the face's N–H", "lengths_at_its_top_Å": {"N–H, parting": 1.69, "H–N, forming": 1.07, "Si–N, forming": 2.45}, "reaction_energy_with_the_by_product_in_the_gas_eV": {"r²SCAN+rVV10": -0.47, "rev-vdW-DF2": -0.41, "optB88-vdW": -0.56, "HSE06-D3(BJ)": -0.62, "ωB97M-V": -0.55, "spread": "0.21 eV (45%)"}, "desorption_barrier_of_the_by_product_eV": {"r²SCAN+rVV10": 0.43, "rev-vdW-DF2": 0.41, "optB88-vdW": 0.52, "HSE06-D3(BJ)": 0.48, "ωB97M-V": 0.45, "spread": "0.11 eV (26%)"}, "vibrations": "calculated", "log10_prefactor_per_second_at_250_C": 11.3}}}, "inhibitor_layers": {"Mo(110)": {"form": "a layer of SiC₆H₁₇N₂ from SiMe₂(NMe₂)₂, held by C–Mo and N–Mo bonds (SiMe₂(NMe₂)₂ → SiC₆H₁₇N₂* + ½ H₂)", "doubts": ["Some of these results are doubtful; see the notes after them."], "molecules_in_the_cell": 3, "molecules_per_nm2": 2.0, "height_Å": 5.6, "bonds_to_the_face": {"C–Mo": {"for_each_molecule": 2.3, "mean_Å": 2.39}, "N–Mo": {"for_each_molecule": 1.7, "mean_Å": 2.5}}, "share_of_the_face_hidden_from_above": 0.94, "widest_opening_from_above_Å": 1.3, "widest_opening_with_one_missing_Å": 5.2, "energy_of_adding_the_first_eV": {"r²SCAN+rVV10": -2.08, "rev-vdW-DF2": -1.85, "optB88-vdW": -1.8, "spread": "0.28 eV (13%)"}, "loss_by_heat": {"equation": "C₆H₁₇N₂Si* → CH₂* + C₅H₁₅N₂Si*", "doubts": ["Only the scission of one of each molecule's Si–C bonds was searched. Its other bonds may part far sooner.", "Some of these results are doubtful; see the notes after them."], "reaction_energy_eV": {"r²SCAN+rVV10": -0.36, "rev-vdW-DF2": -0.3, "optB88-vdW": -0.18, "spread": "0.18 eV (50%)"}, "vibrations": "calculated and estimated", "log10_rate_of_crossing_its_top_per_molecule_per_second": {"r²SCAN+rVV10": [10.2, 10.7, 11.1], "rev-vdW-DF2": [10.7, 11.1, 11.4], "optB88-vdW": [9.7, 10.3, 10.7], "spread": [1.0, 0.8, 0.7]}, "notes_on_the_results": {"doubts": ["By r²SCAN+rVV10 at 250 °C its product mostly falls back, so its rate of crossing is an upper limit on its decomposing by this path.", "In C₆H₁₇N₂Si* → CH₂* + C₅H₁₅N₂Si* nothing was followed to the gas. Its products lie where the path ended, which may be far above their lowest places. So the molecule may decompose nearly as fast as it crosses that top."]}}, "notes_on_the_results": {"doubts": ["The program warned of the cell with 4 molecules (density in vacuum)."]}}, "Si₃N₄": {"no_layer": "No layer was built, since by r²SCAN+rVV10 the whole molecule leaves within a second even at 100 °C, and no reaction that was found would leave a lasting product within an hour at 1 kPa and up to 400 °C."}}, "precursor_on_a_full_layer": {"Mo(110)": {"note": "These take the layer as given, though r²SCAN+rVV10 doesn't show it to stay at 150 or 250 or 350 °C.", "cell": "1.54 nm², with 166 atoms in the slab and its layer, 2×2 k-points and a cutoff of 540 eV", "whole_molecule": {"held_by": "no bond or hydrogen bond, going by distances", "shortest_distances_Å": {"its O to an inhibitor's H": 2.56}, "height_of_its_Mo_above_the_undisturbed_layer's_highest_heavy_atom_Å": 2.1, "bader_charge_of_the_bound_molecule_e": -0.2, "binding_energy_eV": {"r²SCAN+rVV10": -0.51, "rev-vdW-DF2": -0.44, "optB88-vdW": -0.66, "spread": "0.22 eV (43%)"}, "vibrations": "estimated", "desorption": {"log10_prefactor_per_second_at_250_C": 16.4, "log10_rate_constant_per_second": {"r²SCAN+rVV10": [11.6, 12.6, "at once"], "rev-vdW-DF2": [12.5, "at once", "at once"], "optB88-vdW": [9.9, 11.1, 12.0], "spread": [2.6, null, null]}}}, "other_reactions": [{"equation": "[C₆H₁₇N₂Si]* + Mo(CO)₆ → [C₆H₁₇N₂Si]Mo(CO)₅* + CO, where the inhibitor's group is in square brackets", "doubts": ["Some of these results are doubtful; see the notes after them."], "r²SCAN+rVV10": {"reaction_energy_with_the_by_product_in_the_gas_eV": 0.38}, "notes_on_the_results": {"doubts": ["Its saddle wasn't followed down to the reactants and the products.", "Other bonds changed too, or an inhibitor was pushed up, and the energies include that."]}}]}}, "precursor_on_a_layer_with_one_molecule_missing": {"Mo(110)": "Its search failed, or found no lasting reaction though the full layer's did, so no value is given."}, "comparison": {"about": "These are calculated steps on ideal slabs, and no forecast of whether or where a film grows, even where the methods agree. A rule that we built on such steps called 22 of 50 published cases of selective deposition rightly (44%), where always saying “no selectivity” gets 25. What follows comes from the same states as the rates above. The precursor's uptake is how often an empty site gains it for at least a second. Where the bound molecule stays that long, every collision is assumed to count, less any that a calculated saddle before that state turns back. Otherwise it's the collisions times the chance of its likeliest reaction that leaves its central atom there. It has a range where a product can fall back or carry that atom off, or where the whole molecule, if it ignored its neighbours, would fill most sites but leaves within a second, as the further step that uses that state up takes a second or no time. Where r²SCAN+rVV10 has a by-product leave within that second, its calculated exit is the further step, and gives no range. By our own criterion the inhibitor stays where a lone molecule takes the layer's form within 100 s at 100 Pa, and then can't return to the gas within a second. A form that loses an H to a metal, or an acidic one to a bare metallic nitride's N or a metal's adsorbed O (whose hop to the metal is assumed), stays instead unless it's over 0.2 eV uphill in free energy, with that H adsorbed or gone as H₂ at 0.1 Pa, and always where we lack the H's energy. The layer is then taken to be complete, unless heat removes one of its molecules, or takes one over the top of a scission on a metal (other than a β hydrogen's), within a second, which may only thin it, and the precursor then has no rate. Nor has it where a form that wouldn't last crosses such a top, or loses one of two fragments other than H, sooner than it returns to the gas. Otherwise, where no form stays the surface is taken to be clean, though a few molecules may still break there, and where only another form does, whose layer wasn't calculated, the precursor has no rate. A layer is full by our own cut-off on what a further molecule gains, and a missing molecule's site is as it was before the inhibitor came. Further bonds, cross-links and reactions of a molecule's leftover ligands are left out, and only a few sorts of loss were searched. A form that has given off a by-product is assumed not to return, though on a hydroxylated oxide it might, by taking a neighbouring OH's proton.", "the_inhibitor's_fate": {"Mo(110)": {"note": "These leave out a possible way of decomposing, which wasn't searched.", "r²SCAN+rVV10": ["thins or decomposes", "thins or decomposes", "thins or decomposes"], "rev-vdW-DF2": ["thins or decomposes", "thins or decomposes", "thins or decomposes"], "optB88-vdW": ["thins or decomposes", "thins or decomposes", "thins or decomposes"]}, "Si₃N₄": {"r²SCAN+rVV10": ["reacts too slowly to stay", "reacts too slowly to stay", "reacts too slowly to stay"], "rev-vdW-DF2": ["reacts too slowly to stay", "reacts too slowly to stay", "reacts too slowly to stay"], "optB88-vdW": ["reacts too slowly to stay", "reacts too slowly to stay", "reacts too slowly to stay"], "HSE06-D3(BJ)": ["reacts too slowly to stay", "reacts too slowly to stay", "reacts too slowly to stay"], "ωB97M-V": ["reacts too slowly to stay", "reacts too slowly to stay", "reacts too slowly to stay"]}}, "log10_of_the_precursor's_uptake_on_Mo(110)_over_that_on_Si₃N₄": {"without the inhibitor": {"r²SCAN+rVV10": [11.8, 10.3, 9.3], "rev-vdW-DF2": [13.2, 11.5, 10.3], "optB88-vdW": [10.4, 9.2, 8.4], "spread": [2.8, 2.3, 1.9]}}, "at_250_C": {"the inhibitor": "By r²SCAN+rVV10, on Mo(110) the inhibitor thins or decomposes, and on Si₃N₄ it reacts too slowly to stay. On Mo(110) heat breaks up a better-held molecule of the layer in very roughly 10^-11 s (C₆H₁₇N₂Si* → CH₂* + C₅H₁₅N₂Si*, -0.4 eV), though its fragments may rejoin. What that leaves can differ from the calculated gap.", "without the inhibitor": "By r²SCAN+rVV10, on Mo(110) the precursor binds by 5.4 eV and stays, and is assumed to be taken up at every collision, which is an upper limit, as any barrier on its way in is left out. On Mo(110) its bound state already has a bond far longer than in the gas, and so is partly reacted. On Si₃N₄ the precursor is taken up by reacting (Mo(CO)₆ → Mo(CO)₅* + CO), at about 10^-6 s⁻¹. Its calculated uptake is at least tenfold faster on Mo(110) by all 3 methods."}}, "run_times": {"about": "Measured hours of all the calculations that this pair draws on, most of which other records share. A card is a GPU.", "programs": ["dft", "dft", "PET-MAD-S 1.6.0", "simple-dftd3 1.7"], "r²SCAN+rVV10": {"core_hours": 1056.58, "card_hours": 1.32}, "rev-vdW-DF2": {"core_hours": 106.61}, "optB88-vdW": {"core_hours": 103.24}, "HSE06-D3(BJ)": {"core_hours": 0.07, "card_hours": 0.07}, "ωB97M-V": {"core_hours": 0.17, "card_hours": 0.12}, "searches, and other runs": {"core_hours": 337.07, "card_hours": 0.13}}}